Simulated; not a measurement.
{"formula": "SrAgGa6", "space_group": "P4/mmm", "property": "surface energy and work function", "of": {"face": "(1 0 0)", "terminations": ["SrAgGa2, with 4 Ga at 2.27 Å beneath it as cut", "4 Ga, with SrAgGa2 at 2.27 Å beneath it as cut"]}, "method": {"name": "r²SCAN on a slab", "program": "dft", "known_error": "In our r²SCAN tests, work functions were 0.2 eV too low on average and up to 0.7 (37 faces of 16 crystals), and five elements' mean surface energies within 21% of measurement; compounds' are untested."}, "notes": ["The surface stress is rough: in our test on one face of a metal, it went from 0.8 to 1.9 N/m with the mesh and the thickness.", "The cut breaks 16.8 Ga–Ga (2.63 to 3.22 Å), 16.8 Sr–Ga (3.43 to 3.45 Å) and 5.6 Ag–Ga (2.65 Å) bonds per nm², for the two new faces together.", "The slab's two sides differ, so its energy and stress are their means, and any pair of numbers is in the order of the terminations.", "The slab is bare and stoichiometric. A learned potential (PET-OMat) chose its cut and starting positions, from which r²SCAN relaxed it, with its middle held. A reconstruction may have been missed, and no other thickness was tried."], "structure": {"cell": {"a": 4.548, "c": 7.84}, "sites": [["Sr", "1a", 0, 0, 0], ["Ag", "1b", 0, 0, 0.5], ["Ga", "2h", 0.5, 0.5, 0.1591], ["Ga", "4i", 0, 0.5, 0.3268]], "relaxed_in": "r²SCAN", "starting_structure": "a calculated one from the Open Quantum Materials Database", "slab": {"atoms": 24, "thickness_A": 13.6, "surface_cell": {"a": 4.55, "b": 7.84, "gamma": 90.0}}}, "values": {"mean_surface_energy_J_per_m2": 0.76, "work_function_eV": [3.69, 4.59], "mean_tensile_surface_stress_averaged_over_directions_N_per_m": 1.8, "outer_atoms_move_out_from_slab_middle_A": [{"Sr": -0.06, "Ag": 0.12, "Ga": 0.06}, {"Ga": {"least": 0.03, "greatest": 0.19}}]}, "ground_state": {"method": "r²SCAN", "program": "dft", "energy_above_hull_meV_per_atom": 9, "magnetic_order": "none"}, "run_times": {"this_property": ["The learned potential PET-OMat, first guess at the structure, which DFT may not use (8 atoms): 7 s on 4 vCPUs (AMD EPYC).", "The learned potential PET-OMat, screening and relaxations of candidate slabs, 3 runs (at most 112 atoms): from 78 s (1 face) to 6.5 min (12 faces) on 16 vCPUs (AMD EPYC), summing to 9.8 min.", "r²SCAN relaxation in a fixed cell, 5 runs (cell with vacuum, 5 steps): from 22 s (16 atoms, 64 k-points) to 1.9 min (48 atoms, 16 k-points) on 16 vCPUs, summing to 5.8 min.", "r²SCAN single point, 7 runs: from 31 s (16 atoms, 648 k-points) to 98 s (32 atoms, 72 k-points, cell with vacuum) on 16 vCPUs, summing to 5.6 min.", "r²SCAN single point, 3 runs (8 atoms): from 38 s (1,296 k-points) to 94 s (1,224 k-points) on 4 vCPUs (Intel Xeon), summing to 3.2 min.", "Together these used 5.9 vCPU-hours.", "These runs were for 5 cuts of its faces together."]}}